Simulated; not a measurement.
{"formula": "Nb2CoGa3", "space_group": "P6_3/mmc", "property": "magnetic moments under pressure", "method": {"name": "r²SCAN, from cells of slightly less and more volume with the shape and atoms relaxed, at 0 K", "program": "dft", "known_error": "In our tests of r²SCAN on three strongly magnetic metals, the net moment's fall with pressure was within 12% of the measured one in two of them, but three times too small in YFe₂, and in 29 crystals whose d ln m/d ln V was 1 or more, another meta-GGA found no magnetic order in half, and typically differed by a factor of two in the rest."}, "notes": ["The remaining notes are on the crystal's structure and ground state.", "r²SCAN can give a metal moments that are too large, or that the real one lacks, and can choose the wrong order."], "structure": {"cell": {"a": 5.056, "c": 7.892}, "sites": [["Nb", "4f", "1/3", "2/3", 0.0673], ["Co", "2a", 0, 0, 0], ["Ga", "6h", 0.8316, 0.6632, 0.25]], "relaxed_in": "r²SCAN", "starting_structure": "a calculated one from the Alexandria database"}, "values": {"log_moment_slope_with_log_volume": 1.94, "hydrostatic_bulk_modulus_GPa": 173}, "ground_state": {"method": "r²SCAN", "program": "dft", "energy_above_hull_meV_per_atom": 0, "magnetic_order": "antiferromagnetic"}, "notes_on_the_results": {"notes": ["With 2% less and more volume (steps of 0.02 in ln V), and the shape and atoms relaxed, in the same magnetic order, the pressure changes by +3.62 and −3.30 GPa, which is a bulk modulus of 173 GPa. Each 1% of volume changes a by 0.34% and c by 0.31%.", "The integral of the spin density's size, which is 0.33 μB per atom, changes by −3.98% when squeezed and by +3.78% when stretched, so d ln m/d ln V is 1.94."]}, "run_times": {"this_property": ["r²SCAN relaxation in a fixed cell, 5 runs (24 atoms, 400 k-points, spin-polarised): from 44 s (1 step) to 77 s (3 steps) on 16 vCPUs (AMD EPYC), summing to 5.6 min."]}}